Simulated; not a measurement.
{"formula": "Rb2VF4", "space_group": "I4/mmm", "property": "band gap", "method": {"name": "HSE06, without phonons or spin–orbit coupling", "program": "dft", "known_error": "In our tests on 44 magnetic insulators of 3d metals, HSE06 missed the measured gap, mostly an edge of absorption, by 0.7 eV on average, and was usually too wide."}, "notes": ["Whether the gap is direct is judged in the zone of the magnetic cell, which is twice as large as the crystal's primitive cell and folds its bands.", "Excitations within a partly filled d shell can absorb light far below this gap.", "The remaining notes are on the crystal's structure and ground state.", "r²SCAN+U can choose the wrong magnetic order, or give one to a crystal that really has none."], "structure": {"cell": {"a": 4.176, "c": 13.836}, "sites": [["Rb", "4e", 0, 0, 0.3533], ["V", "2a", 0, 0, 0], ["F", "4c", 0, 0.5, 0], ["F", "4e", 0, 0, 0.1509]], "relaxed_in": "r²SCAN+U (U = 1 eV on V)", "starting_structure": "a calculated one from the Alexandria database"}, "values": {"band_gap_eV": 3.31, "gap_type": "indirect", "least_direct_gap_eV": 3.34, "sizes_of_the_largest_moments_within_atomic_spheres_μB": {"V": 2.28}}, "ground_state": {"method": "r²SCAN+U", "program": "dft", "energy_above_hull_meV_per_atom": 0, "band_gap_eV": 2.43, "magnetic_order": "antiferromagnetic"}, "run_times": {"this_property": ["HSE06 single point with band energies (14 atoms, 36 k-points, bands at 3 k-points, spin-polarised): 13 s on 16 vCPUs (AMD EPYC)."]}}